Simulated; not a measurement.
{"formula": "Mg3MoN4", "space_group": "Pmn2_1", "property": "Bader charges", "method": {"name": "r²SCAN, with Bader's analysis of the density", "program": "our DFT code", "known_error": "In our tests on over 100 crystals, our DFT code's and VASP's mean charges of an element differed by 0.01 e in the median, and by about 0.3 e at most, in perchlorates, where our DFT code's match a calculation with all the electrons."}, "notes": ["A Bader charge is not an oxidation state: in a salt it's usually smaller, and in an alloy it also counts how the atoms share the space.", "Our own script averages the atoms' charges, and gives any maximum of the density on a bond between two like atoms of a non-metal or metalloid to those atoms.", "The remaining notes are on the crystal's structure and ground state.", "The gap in r²SCAN is typically 20 to 30% too narrow, by our tests."], "caution": "The crystal's structure or ground state is in some doubt; see the notes after the results.", "structure": {"cell": {"a": 6.727, "b": 5.816, "c": 5.227}, "sites": [["Mg", "2a", 0, 0.1612, 0], ["Mg", "4b", 0.2476, 0.3309, 0.4993], ["Mo", "2a", 0, 0.8293, 0.4905], ["N", "2a", 0, 0.1351, 0.5967], ["N", "2a", 0, 0.8266, 0.1379], ["N", "4b", 0.2306, 0.6774, 0.5974]], "relaxed_in": "r²SCAN", "starting_structure": "a calculated one from the Materials Project"}, "values": {"mean_charges_e": {"Mg": 1.71, "Mo": 2.26, "N": -1.84}, "mean_basin_volumes_Å3": {"Mg": 5.3, "Mo": 11.4, "N": 18.7}}, "ground_state": {"method": "r²SCAN", "program": "our DFT code", "energy_above_hull_meV_per_atom": 0, "magnetic_order": "none"}, "notes_on_the_results": {"notes": ["The remaining notes are on the crystal's structure and ground state.", "Learned potentials relaxed some other structures of this formula and put them higher, and DFT didn't calculate them, so one may still be lower."]}, "run_times": {"this_property": ["Our DFT code, r²SCAN single point with Bader charges (16 atoms, 200 k-points): 19 s on 4 vCPUs (AMD EPYC)."]}}